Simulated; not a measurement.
{"formula": "La8AsSe3S4", "space_group": "R-3m", "property": "electron–phonon coupling and superconductivity", "method": {"name": "Harmonic phonons and their coupling to the electrons by linear response in r²SCAN, without spin–orbit coupling, and then the isotropic Eliashberg equations, with an assumed μ* of 0.13, the conventional value (arXiv:cond-mat/9604124), which we take at the phonons' root mean square energy", "program": "dft", "known_error": "In our tests on 39 superconductors it gave 0.3 to 5.5 times the measured transition temperature, and typically 1.3 times, on 20 its λ was typically 1.5 times the value inferred from experiment, and a few metals that hardly superconduct, or don't, got transitions of up to 12 K."}, "notes": ["The mesh of phonons stands for a supercell 12 Å wide. The electrons' smearing of 0.4 eV, with which the phonons were calculated, can hide a weak charge-density wave. For the sums over the Fermi surface, the phonons and their coupling were interpolated onto a much denser mesh.", "A transition temperature of zero means that none was found down to 0.1 K."], "caution": "Some of these results are doubtful; see the notes after them.", "values": {"electron_phonon_coupling_lambda": 0.32, "lambda_by_the_element_that_moves": {"La": 0.23, "As": 0.01, "Se": 0.04, "S": 0.04}, "three_lowest_branches_share_of_lambda_percent": 5, "most_strongly_coupled_share_of_the_zone_that_gives_half_of_lambda_percent": 47, "superconducting_temperature_K": 0.0, "superconducting_temperature_at_other_mu_star_K": {"0.10": 0.14, "0.16": 0}, "superconducting_temperature_anisotropic_K": 0.0, "sommerfeld_coefficient_with_phonon_enhancement_mJ_per_K2_per_mol_of_formula_units": 23, "states_of_both_spins_at_fermi_level_per_eV_per_atom": 0.47, "plasma_energy_eV": 3.3, "root_mean_square_fermi_speed_1e6_m_per_s": 0.5, "coupling_weighted_logarithmic_mean_phonon_energy_meV": 14, "coupling_weighted_root_mean_square_phonon_energy_meV": 16, "lambda_times_mean_square_phonon_energy_meV2": 85, "phonon_energy_below_which_half_of_lambda_lies_meV": 12, "highest_phonon_energy_meV": 33}, "structure": {"cell": {"a": 8.458, "c": 20.783}, "sites": [["La", "6c", 0, 0, 0.2439], ["La", "18h", 0.1642, 0.8358, 0.0879], ["As", "3a", 0, 0, 0], ["Se", "9e", 0.5, 0, 0], ["S", "3b", 0, 0, 0.5], ["S", "9d", 0.5, 0, 0.5]], "relaxed_in": "r²SCAN+rVV10", "starting_structure": "a calculated one from the Alexandria database"}, "ground_state": {"method": "r²SCAN+rVV10", "program": "dft", "energy_above_hull_meV_per_atom": 5, "magnetic_order": "none"}, "notes_on_the_results": {"notes": ["The values aren't for the structure given, but for the one to which it relaxes again in r²SCAN without dispersion forces, where its volume is 1.2% larger.", "With an eighth of the points on the mesh for the Fermi surface, λ comes out 2% lower. The full mesh's density of states is within 3% of the converged one. The phonons' own mesh wasn't refined. At q = (0, 0, 1.5) and q = (0.5, 0, 0.5) in the reciprocal axes of the cell that is given, where a distortion would double the primitive cell, the phonons are merely interpolated, so an instability there could be missed."]}, "run_times": {"this_property": ["r²SCAN single point (16 atoms, 3×3×3 k-mesh): 13 s on 4 vCPUs (Intel Xeon).", "r²SCAN single point (16 atoms, 6×6×6 k-mesh): 27 s on 16 vCPUs (Intel Xeon).", "r²SCAN relaxation (16 atoms, 98 k-points, 4 steps): 17 s on 16 vCPUs (Intel Xeon).", "r²SCAN DFPT electron–phonon coupling with its ground state, Boltzmann resistivity and Eliashberg equations (16 atoms, 108 k-points, 4-point q-mesh, 2,048-point fine k- and q-mesh): 1.7 h on 60 vCPUs (Intel Xeon).", "Together these used 102 vCPU-hours."]}}